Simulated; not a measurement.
{"formula": "Ta2CoSi2", "space_group": "C2/m", "property": "orbital make-up of the electronic states", "method": {"name": "r²SCAN, with Löwdin's projections of the states", "program": "our DFT code", "known_error": "In our tests on 61 crystals, our DFT code and VASP agreed within 0.05 eV on a centre and 1 point on a share nine times in ten, but another choice of orbitals often changes a share by 10 to 60% of itself, and typically moves a centre by 0.1 eV, or by 0.3 for an early metal's d and 0.7 for a metal's p."}, "notes": ["Our DFT code projects the states on free atoms' orbitals, made orthogonal by Löwdin's method, and our own script averages over energy, so counts and shares are approximate.", "A shell's centre is the mean energy of the middle 80% of its filled states, over all its element's atoms, and its marks are the means around their 10% and 90% points. Its count includes its share of the bonds, so a formally empty shell has one too.", "Energies are from the Fermi level, and states are counted down to −12 eV, or −17 for Ta 5d and Si 3p. A shell may have gaps between its marks, so its centre is a mean and needn't be a level. Weight in a distant band can pull a mark far out, and the centre too.", "Densities of states are of both spins, and are converged to about 5%, except beside narrow peaks and in dips. Those at the Fermi level are averaged over about 0.1 eV, so beside a steep edge they take in its tail.", "The rest of the states lies in shells that aren't named, such as most elements' outer s, or in no orbital, as between the atoms. Most metals' empty p shells aren't projected on, so their neighbours' counts and shares take in part of that weight.", "These states are calculated without spin–orbit coupling, which would split Ta 5d.", "The remaining notes are on the crystal's structure and ground state.", "r²SCAN puts the magnetic metals Cr, Fe and Co too low in energy beside many of their compounds, so one that has been made can seem unstable, most of all where that element is among its competing phases.", "r²SCAN can give a metal moments that are too large, or that the real one lacks, and can choose the wrong order."], "values": {"filled_shells": {"Ta 5d": {"electrons_per_atom": 4.2, "centre_eV": -2.96, "lower_mark_eV": -7.0, "upper_mark_eV": -0.6}, "Co 3d": {"electrons_per_atom": 8.0, "centre_eV": -2.4, "lower_mark_eV": -4.5, "upper_mark_eV": -0.7}, "Si 3p": {"electrons_per_atom": 2.9, "centre_eV": -4.58, "lower_mark_eV": -8.0, "upper_mark_eV": -2.1}}, "states_at_the_fermi_level_per_eV_per_atom": 0.28, "mean_states_per_eV_per_atom_in_ranges_from_the_fermi_level": {"−1.5 to 0 eV": 0.6, "−0.3 to 0 eV": 0.48, "0 to 0.3 eV": 0.32, "0 to 1.5 eV": 0.45}, "shares_at_the_fermi_level_percent": {"Ta 5d": 57, "Co 3d": 30, "Si 3p": 8, "the rest": 6}, "states_at_the_fermi_level_per_eV_per_atom_of_its_element": {"Ta 5d": 0.39, "Co 3d": 0.41, "Si 3p": 0.052}}, "structure": {"cell": {"a": 9.585, "b": 3.675, "c": 9.029, "beta": 118.84}, "sites": [["Ta", "4i", 0.0152, 0, 0.1792], ["Ta", "4i", 0.1919, 0, 0.6027], ["Co", "4i", 0.286, 0, 0.1343], ["Si", "4i", 0.357, 0, 0.9322], ["Si", "4i", 0.4821, 0, 0.6195]], "relaxed_in": "r²SCAN", "starting_structure": "a calculated one from the Alexandria database"}, "ground_state": {"method": "r²SCAN", "program": "our DFT code", "energy_above_hull_meV_per_atom": 37, "magnetic_order": "antiferromagnetic"}, "notes_on_the_results": {"notes": ["Within 1.5 eV of the Fermi level the density of states, per eV and atom and averaged over about 0.1 eV, is highest (0.83) at the lower end of that range. Within 1.5 eV of the Fermi level it is lowest (0.27) at +0.05 eV."]}, "run_times": {"this_property": ["Our DFT code, r²SCAN single point with density of states (20 atoms, 250 k-points, 1,296-point k-mesh for the density of states, spin-polarised): 4.1 min on 16 vCPUs (AMD EPYC)."]}}